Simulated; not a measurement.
{"formula": "La2MgIr4Si3", "space_group": "P-4m2", "property": "plasma frequency and Fermi velocity", "method": {"name": "r²SCAN", "program": "The DFT code and BoltzTraP2 26.3.1", "known_error": "In our tests on 28 metals, its plasma frequencies missed the measured ones by 13% in the median and were mostly too high, most of all in the magnets Fe and FeSn, at 1.7 and 2.6 times the measured."}, "notes": ["BoltzTraP2 interpolated the bands from 720 irreducible k-points. The sums over the Fermi surface are at 300 K, without spin–orbit coupling. The plasma frequency is Drude's, unscreened. All electrons are taken to have one mean free path λ, which isn't calculated. Correlations that make electrons heavier are left out."], "values": {"plasma_frequency_eV": 3.71, "rms_fermi_velocity_1e5_m_per_s": 3.62, "resistivity_times_mean_free_path_1e-16_ohm_m2": 14.8, "lowest_plasma_frequency_eV": 3.28, "highest_plasma_frequency_eV": 3.91, "resistivity_times_mean_free_path_along_best_axis_1e-16_ohm_m2": 13.7, "resistivity_times_mean_free_path_along_worst_axis_1e-16_ohm_m2": 17.5}, "structure": {"cell": {"a": 4.171, "c": 10.378}, "sites": [["La", "2g", 0, 0.5, 0.2499], ["Mg", "1a", 0, 0, 0], ["Ir", "1c", 0.5, 0.5, 0.5], ["Ir", "1d", 0, 0, 0.5], ["Ir", "2g", 0, 0.5, 0.8556], ["Si", "1b", 0.5, 0.5, 0], ["Si", "2g", 0, 0.5, 0.6214]], "relaxed_in": "r²SCAN", "starting_structure": "a calculated one from the Alexandria database"}, "ground_state": {"method": "r²SCAN", "program": "dft", "energy_above_hull_meV_per_atom": 35, "magnetic_order": "none"}, "notes_on_the_results": {"notes": ["The plasma frequency is 3.91 eV in the ab plane and 3.28 along c, with a root mean square of 3.71. On their own k-mesh, these sums have 0.72 states per eV and atom at the Fermi level.", "The resistivity times λ is 13.7 × 10⁻¹⁶ Ω m² in the ab plane and 17.5 along c, with a harmonic mean of 14.8."]}, "run_times": {"this_property": ["r²SCAN single point with band energies (10 atoms, 256 k-points, bands at 50 k-points): 31 s on 4 vCPUs (AMD EPYC).", "r²SCAN single point with band energies, 6 runs (10 atoms, 256 k-points): from 13 s (bands at 126 k-points) to 39 s (bands at 720 k-points) on 16 vCPUs (AMD EPYC), summing to 2.0 min.", "BoltzTraP2, band interpolation and Boltzmann transport, 4 runs (10 atoms, 7 bands): from 3 s (50 irreducible k-points) to 6 s (720 irreducible k-points) on 4 vCPUs (AMD EPYC), summing to 16 s.", "Together these used 35 vCPU-minutes."]}}